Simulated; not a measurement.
{"formula": "Y5Ge4", "space_group": "Cmce", "property": "Bader charges", "method": {"name": "r²SCAN, with Bader's analysis of the density", "program": "our DFT code", "known_error": "In our tests on over 100 crystals, our DFT code's and VASP's mean charges of an element differed by 0.01 e in the median, and by about 0.3 e at most, in perchlorates, where our DFT code's match a calculation with all the electrons."}, "notes": ["Sites are numbered by element in the order of the structure's list, and are given only where an element's atoms differ by 0.05 e or more.", "A Bader charge is not an oxidation state: in a salt it's usually smaller, and in an alloy it also counts how the atoms share the space.", "Our own script averages the atoms' charges, and gives any maximum of the density on a bond between two like atoms of a non-metal or metalloid to those atoms.", "Electrons between the atoms, as in an electride, count as an atom's unless the density has a maximum there."], "caution": "The crystal's structure or ground state is in some doubt; see the notes after the results.", "values": {"mean_charges_e": {"Y": 1.61, "Ge": -2.01}, "charges_of_unlike_sites_e": {"Y1": 1.55, "Y2": 1.62, "Ge1": -2.11, "Ge2": -1.91}, "mean_basin_volumes_Å3": {"Y": 17.0, "Ge": 33.6}}, "structure": {"cell": {"a": 14.752, "b": 7.704, "c": 7.717}, "sites": [["Y", "4a", 0, 0, 0], ["Y", "16g", 0.139, 0.1712, 0.3335], ["Ge", "8d", 0.203, 0, 0], ["Ge", "8f", 0, 0.1269, 0.6278]], "relaxed_in": "r²SCAN", "starting_structure": "a measured one from the Crystallography Open Database"}, "ground_state": {"method": "r²SCAN", "program": "our DFT code", "energy_above_hull_meV_per_atom": 10, "magnetic_order": "none"}, "notes_on_the_results": {"notes": ["The remaining notes are on the crystal's structure and ground state.", "The crystal's relaxation moved far from the starting structure.", "The crystal's relaxation began in space group Pnma with 36 atoms in the primitive cell, and ended within 0.03 Å of the higher symmetry of space group Cmce."]}, "run_times": {"this_property": ["Our DFT code, r²SCAN single point with Bader charges (18 atoms, 200 k-points): 16 s on 16 vCPUs (AMD EPYC)."]}}